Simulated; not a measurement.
{"formula": "SrScIr4", "space_group": "F-43m", "property": "relaxed structure and formation energy", "method": {"name": "r²SCAN", "program": "dft", "known_error": "On alloys and other crystals with few anions or none in our tests, it missed measured formation enthalpies by 0.05 eV per atom and volumes by 1.5% on average. Its competing phases and elements may have used any of our builds. Put on one zero, their energies agreed within 0.13 meV per atom in nine of ten, but about one magnetic run in fifty ended in another state."}, "notes": ["A learned potential took the relaxation's first steps, and DFT finished it. No distortion of lower symmetry was looked for, except any that an order of spins or orbitals brings, so the crystal may be unstable against one.", "The values with spin–orbit coupling rest on a further run, with no atom moved. All the others leave it out.", "The hull is built from a list of measured and predicted phases of these elements, in the same method. Most of those were relaxed by a learned potential and then loosely by DFT, which in a few left the potential's cell as it was.", "In our tests the cohesive energies of 22 transition metals missed by 0.4 eV per atom on average, and a compound carries its elements' errors in proportion.", "The states at the Fermi level are averaged over about 0.1 eV.", "The formation energy is relative to fcc Sr (ferromagnetic in r²SCAN, unlike the real metal; the moments lower that metal by about 8 meV per Sr atom), hcp Sc (ferromagnetic in r²SCAN, unlike the real metal; the moments lower that metal by about 40 meV per Sc atom) and fcc Ir.", "Our list of phases has no other structure of this formula, so none was compared."], "values": {"formation_energy_eV_per_atom": -0.501, "energy_above_hull_meV_per_atom": 112, "cohesive_energy_eV_per_atom": 6.22, "band_gap_eV": 0.0, "states_at_fermi_level_per_eV_per_atom": 0.93, "unenhanced_sommerfeld_coefficient_mJ_per_K2_per_mol_of_atoms": 2.19, "density_g_per_cm3": 14.04, "volume_Å3_per_atom": 17.77, "magnetic_order": "none", "formation_energy_with_spin_orbit_eV_per_atom": -0.507, "band_gap_with_spin_orbit_eV": 0.0, "states_at_fermi_level_with_spin_orbit_per_eV_per_atom": 0.94, "dimensions_of_bonding": 3, "is_polar": false, "nearest_neighbours_Å": {"Ir–Ir": 2.65, "Sc–Ir": 3.12, "Sr–Ir": 3.12}, "neighbours": {"Sr": "12 Ir at 3.12 Å and 4 Sc at 3.26 Å", "Sc": "12 Ir at 3.12 Å and 4 Sr at 3.26 Å", "Ir": "6 Ir (3 at 2.65 and 3 at 2.67 Å), 3 Sc at 3.12 Å and 3 Sr at 3.12 Å [icosahedron]"}, "lowest_mixture_of_other_formulas": [{"formula": "ScIr2", "space_group": "P6_3/mmc", "share_of_atoms": 0.5, "formation_energy_eV_per_atom": -0.848, "structure_is_from": "OQMD"}, {"formula": "SrIr2", "space_group": "P4_132", "share_of_atoms": 0.5, "formation_energy_eV_per_atom": -0.379, "structure_is_from": "our own calculations"}], "energy_above_that_mixture_meV_per_atom": 112}, "structure": {"cell": {"a": 7.528}, "sites": [["Sr", "4a", 0, 0, 0], ["Sc", "4c", 0.25, 0.25, 0.25], ["Ir", "16e", 0.6247, 0.6247, 0.6247]], "relaxed_in": "r²SCAN", "before_relaxation": {"source": "a calculated one from the Alexandria database", "space_group": "F-43m", "cell": {"a": 7.577}, "sites": [["Sr", "4a", 0, 0, 0], ["Sc", "4c", 0.25, 0.25, 0.25], ["Ir", "16e", 0.6247, 0.6247, 0.6247]]}}, "notes_on_the_results": {"notes": ["The ScIr₂ in the mixture lies 37 meV per atom below a measured form, which is in space group Fd-3m (COD 2310175).", "No lower state came from starting with parallel or opposed spins."]}, "run_times": {"relaxation_and_ground_state": ["The learned potential PET-MAD, first guess at the structure, which DFT may not use (6 atoms): 12 s on 4 vCPUs (AMD EPYC).", "r²SCAN single point, 16 runs: from 7 s (6 atoms, 432 k-points, light settings) to 63 s (12 atoms, 256 k-points, spin-polarised, light settings) on 4 vCPUs (Intel Xeon), summing to 6.6 min.", "r²SCAN single point, 2 runs (12 atoms, 216 k-points, spin-polarised, light settings): 14 to 31 s each on 16 vCPUs (Intel Xeon).", "r²SCAN relaxation (6 atoms, 7×7×7 k-mesh, 4 steps): 9 s on 4 vCPUs (Intel Xeon).", "r²SCAN single point with band energies (6 atoms, 432 k-points, bands at 83 k-points): 19 s on 4 vCPUs (Intel Xeon).", "r²SCAN single point with density of states (6 atoms, 6×6×6 k-mesh, 12×12×12 k-mesh for the density of states): 18 s on 4 vCPUs (Intel Xeon).", "r²SCAN+SOC single point with density of states (6 atoms, 6×6×6 k-mesh, 12×12×12 k-mesh for the density of states): 18 s on 16 vCPUs (Intel Xeon).", "Together these used 47 vCPU-minutes."]}}